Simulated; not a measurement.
{"formula": "NbVMo2", "space_group": "Fm-3m", "property": "relaxed structure and formation energy", "method": {"name": "r²SCAN", "program": "dft", "known_error": "On alloys and other crystals with few anions or none in our tests, it missed measured formation enthalpies by 0.05 eV per atom and volumes by 1.5% on average. Its competing phases and elements may have used any of our builds. Put on one zero, their energies agreed within 0.13 meV per atom in nine of ten, but about one magnetic run in fifty ended in another state."}, "notes": ["A learned potential took the relaxation's first steps, and DFT finished it. No distortion of lower symmetry was looked for, except any that an order of spins or orbitals brings, so the crystal may be unstable against one.", "The hull is built from a list of measured and predicted phases of these elements, in the same method. Most of those were relaxed by a learned potential and then loosely by DFT, which in a few left the potential's cell as it was.", "In our tests the cohesive energies of 22 transition metals missed by 0.4 eV per atom on average, and a compound carries its elements' errors in proportion.", "The states at the Fermi level are averaged over about 0.1 eV.", "The formation energy is relative to bcc Nb, bcc V and bcc Mo."], "values": {"formation_energy_eV_per_atom": -0.095, "energy_above_hull_meV_per_atom": 36, "cohesive_energy_eV_per_atom": 5.69, "band_gap_eV": 0.0, "states_at_fermi_level_per_eV_per_atom": 0.6, "unenhanced_sommerfeld_coefficient_mJ_per_K2_per_mol_of_atoms": 1.41, "density_g_per_cm3": 8.99, "volume_Å3_per_atom": 15.5, "magnetic_order": "none", "dimensions_of_bonding": 3, "is_polar": false, "nearest_neighbours_Å": {"Nb–Mo": 2.72, "V–Mo": 2.72}, "neighbours": {"Nb": "8 Mo at 2.72 Å and 6 V at 3.14 Å", "V": "8 Mo at 2.72 Å and 6 Nb at 3.14 Å", "Mo": "4 V at 2.72 Å, 4 Nb at 2.72 Å and 6 Mo at 3.14 Å"}, "lowest_mixture_of_other_formulas": [{"formula": "NbMo", "space_group": "Pm-3m", "share_of_atoms": 0.5, "formation_energy_eV_per_atom": -0.13, "structure_is_from": "OQMD"}, {"formula": "VMo", "space_group": "Pm-3m", "share_of_atoms": 0.5, "formation_energy_eV_per_atom": -0.13, "structure_is_from": "OQMD"}], "energy_above_that_mixture_meV_per_atom": 36}, "structure": {"cell": {"a": 6.283}, "sites": [["Nb", "4a", 0, 0, 0], ["V", "4b", 0.5, 0.5, 0.5], ["Mo", "8c", 0.25, 0.25, 0.25]], "relaxed_in": "r²SCAN", "before_relaxation": {"source": "a calculated one from the Alexandria database", "space_group": "Fm-3m", "cell": {"a": 6.324}, "sites": [["Nb", "4a", 0, 0, 0], ["V", "4b", 0.5, 0.5, 0.5], ["Mo", "8c", 0.25, 0.25, 0.25]]}}, "notes_on_the_results": {"notes": ["Another structure of this formula, one from Alexandria in space group Pmma, lies 8 meV per atom below the crystal. That structure has a formation energy of −0.103 eV per atom and 15.5 Å³ per atom, and is listed with 8 atoms in its primitive cell. On its own mesh of k-points, that structure's gap is zero in r²SCAN.", "No lower state came from starting with parallel or opposed spins."]}, "run_times": {"relaxation_and_ground_state": ["The learned potential PET-OMat, first guess at the structure, which DFT may not use (4 atoms): 7 s on 4 vCPUs (AMD EPYC).", "r²SCAN single point, 7 runs: from 4 s (4 atoms, 8×8×8 k-mesh, light settings) to 14 s (8 atoms, 256 k-points, spin-polarised, light settings) on 4 vCPUs (Intel Xeon), summing to 61 s.", "r²SCAN relaxation, 2 runs (4 atoms): 9 s (9×9×9 k-mesh, 3 steps) and 15 s (15×15×15 k-mesh, 5 steps) on 4 vCPUs (Intel Xeon).", "r²SCAN single point with band energies (4 atoms, 9×9×9 k-mesh, bands at 132 k-points): 8 s on 4 vCPUs (Intel Xeon).", "Together these used 6.7 vCPU-minutes."]}}